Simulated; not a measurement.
{"formula": "ZnGeAs2", "space_group": "I-42d", "property": "point defect", "of": {"defect": "Ge on Zn's site"}, "method": {"name": "HSE06 supercell at one k-point, with the atoms held where r²SCAN left them after a search in PBEsol, and corrected for its size", "program": "VASP 6.6.1, with our DFT code for the band gap and the permittivities, our DFT code for the step to the valence-band top, and pydefect 0.10.1 for the correction", "known_error": "This sort of defect wasn't checked systematically, but donors' levels deeper than 0.1 eV were 0.3 eV from measured ones on average, and anion vacancies' 0.5 eV. Any check of this hybrid's levels against measurement, here or in the notes, used r²SCAN's step from the supercell's highest filled level to the valence-band top. None was repeated with the hybrid's own step, which is used here. That step is calculated in our DFT code, and is taken to be the same in VASP."}, "notes": ["Charges from +2 to −4 were calculated, in a supercell of 48 atoms whose images lie 10.6 Å apart. There, at one k-point, VASP relaxed 25 defect structures with PBEsol, and then, with r²SCAN, the best at each charge that the defect held. A relaxation stops, often at its first step in the second functional, once it is predicted to gain under 4 meV more in the first or 8 meV in the second, and that gain is counted. One that runs out of steps may have up to 50 meV left. The size correction (after Kumagai and Oba) uses a static permittivity of 15.0 to 15.5 by axis.", "Only the nearest neighbours are listed, so longer bonds may be left out."], "caution": "Some of these results are doubtful; see the notes after them.", "values": {"host_band_gap_eV": 1.03, "stable_charges": [2, 1, 0], "transition_levels": [{"charges": "+2/+1", "above_valence_band_eV": 0.84, "below_conduction_band_eV": 0.19}, {"charges": "+1/0", "above_valence_band_eV": 0.99, "below_conduction_band_eV": 0.04}]}, "structure": {"cell": {"a": 5.672, "c": 11.203}, "sites": [["Zn", "4a", 0, 0, 0], ["Ge", "4b", 0, 0, 0.5], ["As", "8d", 0.2509, 0.25, 0.125]], "relaxed_in": "r²SCAN", "starting_structure": "a measured one from the Crystallography Open Database"}, "ground_state": {"method": "r²SCAN", "program": "our DFT code", "energy_above_hull_meV_per_atom": 0, "magnetic_order": "none"}, "notes_on_the_results": {"notes": ["VASP then ran HSE06 on three of the defect's structures and on the perfect cell, with the atoms held. Those are the states that were stable in r²SCAN or might become so, and the hybrid hasn't tested any other charge. The valence-band top is the perfect cell's highest level, moved by HSE06's own step from its k-point to the true top, and the gap of 1.0 eV is HSE06's by our DFT code. The step from the perfect cell's highest filled level to the valence-band top is 0.32 eV, by two HSE06 runs in our DFT code on r²SCAN's structures: the perfect supercell at its one k-point, and the crystal's own cell on a k-mesh. Having only one k-point shifts that level, usually downwards through the exact exchange, and counting the step from it cancels that error.", "As the Fermi level rises through the gap, the defect's charge goes from +2 to +1, then 0. (+2/+1) lies 0.84 eV above the valence-band top and 0.19 eV below the conduction-band bottom. (+1/0) lies 0.99 eV above the valence-band top and 0.04 eV below the conduction-band bottom. No negative state was found to be stable in the gap.", "Counting from the valence-band top, the study from r²SCAN's energies, in the same gap, has (+2/+1) at 0.74 eV; (+1/0) at 0.98 eV.", "At a charge of +2, it has 4 As at 2.47 Å, where Zn had 4 As at 2.45 Å. At a charge of +1, with one unpaired electron and 51% of the atoms' spin on one Ge and two As, it has 4 As at 2.53 Å, where Zn had 4 As at 2.45 Å. At a charge of 0, it has 3 As at 2.47 to 2.51 Å and 1 Zn at 2.94 Å, where Zn had 4 As at 2.45 Å, and lies 1.4 Å off the site.", "The charge +1 is stable by only 0.08 eV, which is within this method's error, so it may not be stable at all.", "The remaining notes are on the crystal's structure and ground state.", "Only estimates put some other structures of this formula higher, so one may still be lower. They rest partly on a stored DFT result in our DFT code's r²SCAN+rVV10, shifted by a fit to the scale of our DFT code's r²SCAN, and partly on a structure that a learned potential relaxed, and DFT didn't.", "At its size, the gap in r²SCAN is typically 20 to 40% too narrow, by our tests, and can be under half the real one."]}, "run_times": {"this_property": ["Our DFT code, r²SCAN single point (8 atoms, 75 k-points): 9 s on 4 vCPUs (AMD EPYC).", "Our DFT code, HSE06 single point with band energies (8 atoms, 75 k-points, bands at 2 k-points): 41 s on 16 vCPUs (AMD EPYC).", "Our DFT code, r²SCAN single point with band energies (8 atoms, 5×5×5 k-mesh, bands at 4 k-points): 22 s on 4 vCPUs (AMD EPYC).", "Our DFT code, r²SCAN DFPT Γ-point phonons, permittivity and Born charges with their ground state (8 atoms, 200 k-points, 4,320-point k-mesh for the field's response in a reduced basis): 29 min on 32 vCPUs (Intel Xeon).", "pydefect, finite-size charge corrections, 28 runs: 2 to 3 s each on 4 vCPUs (AMD EPYC), summing to 61 s.", "Its runs, timed or not, include those on the perfect crystal, and the semilocal search for the defect's structures."]}}